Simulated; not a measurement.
{"formula": "C16H8I2N2O2", "space_group": "P2_1/c", "property": "relaxed structure and formation energy", "method": {"name": "r²SCAN+rVV10", "program": "dft", "known_error": "On molecular and organic crystals with hydrogen in our tests, none with a Hubbard U, it put 14 formation energies 0.1 eV per atom below their measured enthalpies, and made volumes 5% too small, on average. Its competing phases and elements may have used any of our builds. Put on one zero, their energies agreed within 0.13 meV per atom in nine of ten, but about one magnetic run in fifty ended in another state."}, "notes": ["The values with spin–orbit coupling rest on a further run, with no atom moved. All the others leave it out.", "The hull is built from a list of measured and predicted phases of these elements, in the same method. Most of those were relaxed by a learned potential and then loosely by DFT, which in a few left the potential's cell as it was.", "The formation energy leaves out zero-point energy, which matters with so much hydrogen, and in our tests those of compounds rich in N–H bonds lay 0.06 to 0.19 eV per atom below their measured enthalpies.", "The cohesive energy is relative to free atoms, and not to free molecules.", "An organic compound can lie far above the hull and still keep, since its bonds change only over high barriers.", "The groups are judged by their atoms' distances, and leave out bonds to metals.", "A label such as C1 counts that element's sites, in the structure's order.", "The formation energy is relative to graphite, H₂ molecules, O₂ molecules, N₂ molecules and solid I₂.", "Our list of phases has no other structure of this formula, so none was compared."], "caution": "Some of these results are doubtful; see the notes after them.", "structure": {"cell": {"a": 14.037, "b": 4.307, "c": 11.71, "beta": 96.48}, "sites": [["C", "4e", 0.0404, 0.0856, 0.4961], ["C", "4e", 0.095, 0.0972, 0.3948], ["C", "4e", 0.1643, 0.0909, 0.0414], ["C", "4e", 0.1743, 0.1935, 0.9292], ["C", "4e", 0.2302, 0.6125, 0.5986], ["C", "4e", 0.2514, 0.1001, 0.8727], ["C", "4e", 0.307, 0.7062, 0.5416], ["C", "4e", 0.3175, 0.5995, 0.4307], ["H", "4e", 0.062, 0.1827, 0.1581], ["H", "4e", 0.2218, 0.6949, 0.6843], ["H", "4e", 0.2594, 0.1851, 0.7872], ["H", "4e", 0.3596, 0.6354, 0.084], ["O", "4e", 0.0741, 0.545, 0.8039], ["N", "4e", 0.0843, 0.224, 0.0797], ["I", "4e", 0.4349, 0.7474, 0.8496]], "relaxed_in": "r²SCAN+rVV10", "before_relaxation": {"source": "a measured one from the Crystallography Open Database", "space_group": "P2_1/c", "cell": {"a": 14.067, "b": 4.389, "c": 11.956, "beta": 95.33}, "sites": [["C", "4e", 0.0396, 0.0847, 0.4958], ["C", "4e", 0.0944, 0.1082, 0.3958], ["C", "4e", 0.1636, 0.0953, 0.0409], ["C", "4e", 0.174, 0.1877, 0.9308], ["C", "4e", 0.229, 0.6022, 0.5974], ["C", "4e", 0.2512, 0.0886, 0.8747], ["C", "4e", 0.3058, 0.6984, 0.5413], ["C", "4e", 0.316, 0.6018, 0.4314], ["H", "4e", 0.0645, 0.2061, 0.1457], ["H", "4e", 0.2216, 0.6675, 0.6701], ["H", "4e", 0.2582, 0.1497, 0.8014], ["H", "4e", 0.3511, 0.6715, 0.0772], ["O", "4e", 0.0744, 0.5254, 0.8062], ["N", "4e", 0.0836, 0.2315, 0.08], ["I", "4e", 0.4336, 0.7426, 0.8513]]}}, "values": {"formation_energy_eV_per_atom": -0.045, "energy_above_hull_meV_per_atom": 294, "cohesive_energy_eV_per_atom": 5.39, "band_gap_eV": 0.99, "gap_is_direct": false, "least_direct_gap_eV": 1.12, "density_g_per_cm3": 2.43, "volume_Å3_per_atom": 11.72, "magnetic_order": "none", "formation_energy_with_spin_orbit_eV_per_atom": -0.043, "band_gap_with_spin_orbit_eV": 0.98, "least_direct_gap_with_spin_orbit_eV": 1.12, "covalent_groups_of_non_metals_per_formula_unit": {"C16H8I2N2O2": 1}, "dimensions_of_bonding": 0, "is_polar": false, "nearest_neighbours_Å": {"H–N": 1.02, "C–H": 1.08, "C–O": 1.23, "C–C": 1.36, "C–I": 2.1}, "neighbours": {"C1 and C3": "2 C at 1.36 to 1.48 Å and 1 N at 1.37 to 1.38 Å", "C2": "1 O at 1.23 Å and 2 C at 1.45 and 1.48 Å", "C4": "3 C (1 at 1.39, 1 at 1.41 and 1 at 1.45 Å)", "C5, C6 and C7": "1 H at 1.08 Å and 2 C at 1.39 to 1.40 Å (C–C–C 117 to 121°)", "C8": "2 C at 1.39 and 1.40 Å (122° apart) and 1 I at 2.10 Å", "H1": "1 N at 1.02 Å, facing 1 O at 1.96 Å (N–H···O 150°)", "H2, H3 and H4": "1 C at 1.08 Å", "O": "1 C at 1.23 Å", "N": "1 H at 1.02 Å and 2 C at 1.37 and 1.38 Å (C–N–C 109°)", "I": "1 C at 2.10 Å"}, "lowest_mixture_of_other_formulas": [{"formula": "C", "share_of_atoms": 0.5}, {"formula": "NH4I", "space_group": "P4/nmm", "share_of_atoms": 0.4, "formation_energy_eV_per_atom": -0.499, "structure_is_from": "the Materials Project"}, {"formula": "CO2", "space_group": "Pa-3", "share_of_atoms": 0.1, "formation_energy_eV_per_atom": -1.384, "structure_is_from": "the Materials Project"}], "energy_above_that_mixture_meV_per_atom": 294}, "measured": ["Measured at 273 K: a = 14.067 Å, b = 4.389 Å, c = 11.956 Å and β = 95.33° (Journal of Materials Chemistry C, 2015; COD 7234407). The relaxed volume is 4.3% smaller. In the measured cell, the relaxed fractional coordinates put every atom but H within 0.09 Å of its measured place, and every H within 0.24 Å. A measured place of H is often rough, above all where it was found with X-rays, which hardly see H and put it too near the atom that it is bonded to.", "Measured on C16H8I2N2O2 (P21/c): optical gap 1.68 eV (film, 20 nm, UV-vis absorption).", "Measured: volume 12.25 Å³/atom (273 K, diffraction)."], "notes_on_the_results": {"notes": ["DFT reaches this structure both by itself and after a learned potential has taken the relaxation's first steps. No distortion of lower symmetry was looked for, except any that an order of spins or orbitals brings, so the crystal may be unstable against one.", "The strongest bonds, judged by their lengths, form separate C₁₆H₈O₂N₂I₂ groups, and the shortest contact between those is H–O at 1.96 Å. Between atoms other than H it is O–N at 2.89 Å.", "No moments survive from a start with parallel spins.", "The band gap is indirect, from the zone-boundary point k = (0.5, 0.5, −0.5) to the zone-boundary point k = (0.5, 0, 0). The least direct gap lies at a point near k = (0.28, 0.43, 0.17). Here k is in the reciprocal axes of the conventional cell.", "In our tests on crystals of molecules, so narrow a gap in r²SCAN+rVV10 was typically 25 to 40% narrower than HSE06's, which may itself be too narrow."]}, "run_times": {"relaxation_and_ground_state": ["The learned potential PET-MAD, first guess at the structure, which DFT may not use (60 atoms): 29 s on 4 vCPUs (Intel Xeon).", "r²SCAN+rVV10 single point, 3 runs (60 atoms): from 7 s (20 k-points) to 16 s (12 k-points, spin-polarised) on 16 vCPUs (AMD EPYC), summing to 34 s.", "r²SCAN+rVV10 relaxation, 5 runs (60 atoms): from 14 s (64 k-points, 2 steps) to 53 s (12 k-points, 12 steps) on 16 vCPUs, summing to 2.1 min.", "r²SCAN+rVV10 single point with band energies, 2 runs (60 atoms, 36 k-points): 44 s (bands at 55 k-points) and 45 s (bands at 85 k-points) on 16 vCPUs (Intel Xeon).", "r²SCAN+rVV10+SOC single point with band energies (60 atoms, 20 k-points, bands at 14 k-points): 43 s on 16 vCPUs (Intel Xeon).", "Together these used 80 vCPU-minutes."]}}